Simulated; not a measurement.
{"formula": "Mg2VO3", "space_group": "P-3m1", "property": "band gap", "method": {"name": "HSE06, without phonons or spin–orbit coupling", "program": "dft", "known_error": "In our tests on seven magnetic oxides of Ti or V, HSE06's gap was 0.9 to 2.2 eV wider than the measured one."}, "notes": ["Whether the gap is direct is judged in the zone of the magnetic cell, which is 4 times as large as the crystal's primitive cell and folds its bands.", "Excitations within a partly filled d shell can absorb light far below this gap.", "The remaining notes are on the crystal's structure and ground state.", "r²SCAN+U can choose the wrong magnetic order, or give one to a crystal that really has none."], "caution": "The crystal's structure or ground state is in some doubt; see the notes after the results.", "values": {"band_gap_eV": 3.15, "gap_type": "indirect", "least_direct_gap_eV": 3.41, "sizes_of_the_largest_moments_within_atomic_spheres_μB": {"V": 2.18}}, "structure": {"cell": {"a": 2.983, "c": 7.427}, "sites": [["Mg", "2d", "1/3", "2/3", 0.3367], ["V", "1a", 0, 0, 0], ["O", "1b", 0, 0, 0.5], ["O", "2d", "1/3", "2/3", 0.8229]], "relaxed_in": "r²SCAN+U (U = 1 eV on V)", "starting_structure": "a calculated one from the Open Quantum Materials Database"}, "ground_state": {"method": "r²SCAN+U", "program": "dft", "energy_above_hull_meV_per_atom": 0, "band_gap_eV": 2.45, "magnetic_order": "antiferromagnetic"}, "notes_on_the_results": {"notes": ["The remaining notes are on the crystal's structure and ground state.", "The lowest calculated mixture of competing phases rests on the fitted energy of V, with which that metal's compounds are usually off by 0.1 eV for each of its atoms, and seldom by over 0.3. Alloys and other metal-rich compounds of V are left out in r²SCAN+U, and one of them might lower the mixture.", "A non-collinear magnetic order, of which none was calculated, is likely to be lower.", "In its magnetic order, a distortion strains the crystal by up to 0.3% and shifts atoms by up to 0.05 Å, which is averaged out in the structure that is given."]}, "run_times": {"this_property": ["HSE06 single point with band energies (24 atoms, 36 k-points, bands at 2 k-points, spin-polarised): 1.7 min on 16 vCPUs (AMD EPYC)."]}}